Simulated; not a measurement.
{"material": "amorphous Nb₅₃La₄₇ oxide", "nominal_atomic_percent": {"La": 15.51, "Nb": 17.49, "O": 67.0}, "how_its_cells_were_made": "The learned potential PET-MAD-S 1.6 cooled 6 melts of about 101 atoms (starting temperature 3700 to 4300 K) at 80 to 94 K/ps, with its pressure corrected to DFT's, to 45% of their starting temperature, and then to 300 K in a few ps. VASP, in r²SCAN+rVV10 without spin, then relaxed each glass's atoms and volume at 0 K. Springs kept the hot anions from pairing. So fast a quench leaves more disorder than a real glass has, and the composition may really crystallise or unmix.", "cell": "Number 2 of 6. One cell's values scatter about the glass's.", "atoms_in_the_cell": {"La": 15, "Nb": 17, "O": 65}, "structure": {"method": "A learned potential's quench, last relaxed in r²SCAN+rVV10 by our DFT code.", "cubic_cell_side_angstrom": 11.261, "positions_angstrom": {"La": [[3.11, 4.41, 10.53], [6.46, 2.23, 5.13], [9.36, 6.47, 9.25], [8.34, 10.11, 4.35], [8.47, 4.58, 1.55], [3.98, 6.95, 1.57], [1.88, 9.6, 10.03], [1.42, 6.34, 7.73], [9.75, 1.3, 6.91], [6.26, 6.91, 5.72], [1.1, 3.93, 2.99], [4.97, 1.27, 8.73], [1.26, 9.94, 2.96], [5.84, 10.81, 0.51], [2.25, 1.33, 5.65]], "Nb": [[10.22, 7.06, 3.74], [7.06, 8.08, 1.89], [6.08, 5.44, 9.53], [11.12, 9.37, 6.53], [9.71, 4.55, 5.92], [7.55, 10.13, 7.9], [4.88, 2.95, 2.17], [9.21, 9.7, 10.62], [2.36, 6.8, 4.58], [2.58, 1.19, 0.2], [3.14, 9.41, 6.84], [0.57, 6.97, 0.48], [0.66, 2.47, 9.22], [3.89, 4.22, 6.36], [10.47, 1.35, 3.66], [4.71, 9.86, 4.01], [8.66, 1.51, 10.43]], "O": [[3.3, 4.85, 8.03], [5.38, 3.75, 9.35], [2.79, 2.26, 9.7], [9.11, 2.93, 0.17], [2.34, 3.83, 5.45], [6.25, 10.27, 9.21], [8.32, 3.46, 6.4], [10.46, 5.11, 7.51], [3.03, 8.31, 8.33], [1.15, 10.19, 7.64], [4.66, 6.27, 10.4], [10.26, 10.96, 2.85], [3.55, 6.31, 5.93], [4.44, 2.41, 6.67], [6.67, 2.99, 2.68], [4.61, 8.77, 5.89], [8.92, 6.1, 5.15], [7.19, 8.98, 6.47], [9.97, 2.33, 9.08], [3.72, 11.14, 10.47], [2.87, 5.57, 3.32], [0.04, 0.17, 5.42], [4.2, 2.49, 3.81], [5.6, 8.46, 0.75], [0.85, 2.03, 7.47], [2.14, 8.23, 0.66], [8.61, 11.26, 0.38], [10.74, 3.2, 5.13], [6.83, 6.23, 7.99], [10.28, 5.39, 2.88], [1.68, 8.34, 5.94], [8.31, 8.44, 0.44], [9.41, 10.21, 6.78], [8.62, 7.91, 3.25], [5.92, 11.14, 4.59], [10.74, 7.88, 7.53], [7.11, 10.0, 2.38], [10.65, 8.77, 4.71], [10.92, 9.19, 10.95], [4.52, 4.56, 1.34], [7.62, 5.34, 10.54], [0.55, 6.17, 4.89], [0.11, 7.76, 2.34], [2.35, 2.8, 1.17], [1.14, 1.57, 3.53], [3.59, 11.12, 7.41], [0.94, 4.26, 9.55], [8.57, 8.7, 9.09], [10.1, 6.22, 0.21], [5.71, 8.16, 3.61], [10.17, 2.74, 2.52], [6.77, 6.25, 2.06], [4.61, 1.59, 0.88], [0.83, 7.08, 9.84], [0.8, 0.98, 10.42], [8.74, 1.19, 4.66], [2.93, 8.2, 3.48], [9.08, 11.15, 9.17], [6.87, 1.6, 10.24], [5.58, 4.6, 5.55], [2.98, 10.48, 4.81], [4.21, 10.34, 2.33], [1.62, 5.55, 0.95], [7.21, 0.62, 7.18], [1.78, 11.07, 1.09]]}}, "density": {"method": "The volume that VASP's r²SCAN+rVV10 gave after the learned potential's quench.", "known_error": "It was 4% from the measured density (root mean square) in 45 oxide glasses and dense films.", "g_per_cm3": 5.47}, "thermal_conductivity": {"method": "Calculated by the harmonic theory of Allen and Feldman, in r²SCAN+rVV10 without spin, by our plane-wave PAW DFT code. That relaxed the cell's atoms again at its volume, to 0.003 eV/Å, and found its force constants by perturbation theory, at 500 eV and Γ. They were interpolated to 4×4×4 wavevectors, with the long-ranged forces of the Born charges. A mode's diffusivity sums its couplings to the others by the heat flux, and we gave that sum's delta function a Gaussian's standard deviation of 0.98 meV, which is four spacings of the lower half of the modes. The modes have Bose–Einstein statistics, and the structure is frozen at every temperature. Anharmonicity, the long free paths of sound waves, any electrons' heat and a film's interfaces are left out.", "known_error": "It usually reads low, and it failed its check on films. For about 55 bulk oxide glasses at room temperature, it gave a median 0.8 of the measured value, and 0.65 to 1.1 for eight in ten. About a quarter of those were measured as diffusivities, which we multiplied by our own heat capacities. For 19 oxide and nitride films the median was 0.8 too, but that range was 0.5 to 1.6, and it predicted the changes between one laboratory's films no better than assuming none. In–Zn and In–Ga–Zn oxides read 0.45 to 0.75, and no oxide of Hf or Zr could be checked. Other temperatures are nearly unchecked, and the cold values can be much lower still, as Si₃N₄'s was at 100 K.", "cautions": ["Some of these results are doubtful; see the notes after them."], "at_300_k_w_per_m_k": 0.723, "along_x_y_and_z_at_300_k_w_per_m_k": [0.695, 0.729, 0.744], "by_temperature_w_per_m_k": {"100 K": 0.408, "150 K": 0.532, "200 K": 0.617, "250 K": 0.678, "300 K": 0.723, "400 K": 0.779, "500 K": 0.812, "600 K": 0.832}, "notes_on_the_results": {"cautions": ["In this cell, some interpolated modes away from Γ are imaginary, and are left out."]}}, "dielectric_response": {"method": "Perturbation theory in r²SCAN+rVV10 by our DFT code, on a shifted 2×2×2 mesh, with the ions' part from the harmonic modes at Γ. One soft mode can dominate that part in a cell.", "known_error": "These weren't themselves checked against measurements. In 356 oxide cells both constants were a median 2% above those of a method in VASP, whose static constant erred by about 25% against measured oxides. That one was 1.6 to 1.8 times too high for five of nine films with much La or Zr, and only 0.4 to 0.6 of the four highest measured constants, those of Nb₂O₅, SrTa₂O₆, LaLuO₃ and a bismuth borate.", "electronic_dielectric_constant": 4.3, "static_dielectric_constant": 26.6, "mean_born_charges_e": {"La": 4.48, "Nb": 5.25, "O": -2.41}}, "run_times": ["r²SCAN+rVV10 relaxation, perturbation theory with a field and Allen–Feldman sums in our DFT code (97 atoms): 690 s on 16 vCPUs (AMD EPYC)."]}